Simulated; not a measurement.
{"material": "amorphous Al₀.₅In₀.₅O₁.₂₉N₀.₁₄ on GaN", "family": "amorphous insulators on GaN and silicon carbide", "design": {"channel": "GaN", "host": "Al", "guest": "In", "share": 0.5, "nitrogen": 0.1}, "what": "one cell of amorphous Al₀.₅In₀.₅O₁.₂₉N₀.₁₄", "formula": "Al25In25N8O63", "method": "Quenched from the melt with the learned potential PET-MAD, which also gave the vibrations, and relaxed with its cell in r²SCAN (our DFT code). The gap with vibrations is from one snapshot, so its difference from the gap at rest is noisy. A gap is at Γ. It passes over one filled level for every 20 anions, and up to as many empty ones that are spread over fewer than ten atoms. The optical permittivity is from r²SCAN in VASP.", "check_against_measurements": {"summary": "Barriers for holes were compared with 18 photoemission values from three groups, mostly of simple oxides on GaN. A change of insulator within one group's values was 0.63 eV off, against 1.03 eV for predicting no change, but among the metal oxides alone it was hardly better than predicting no change. Barriers for electrons failed the same check (1.6 eV off, no better than no change), and oxynitrides, the interface's own dipole and the other properties are unchecked.", "properties": {"barrier for holes": {"bar": "missed, with an error in a change of 0.63 eV, where 0.5 was allowed and predicting no change gives 1.03", "least_change_taken_as_resolved": "0.65 eV"}}, "failed": {"barrier for electrons": "an error in a change of 1.63 eV, against a bar of 0.50 and 1.60 for predicting no change"}}, "caveats": ["By our own rule, a cell is partly crystallised if its cations' strongest Bragg peak is over half a perfect crystal's. Glassy ones have 0.15 to 0.4 of it, and some lie between.", "The hybrid's gaps of these glasses can miss those of real films by about 2 eV either way. Silica's is 9.9 eV against a measured 8.9 (Afanas'ev and Stesmans, 2000), and MgO's barriers on GaN are 2.3 eV for holes and 0.1 for electrons, against a measured 1.2 and 2.8 (Supardan and colleagues, 2019)."], "caution": "Some of these results are doubtful; see the notes after them.", "quench_ps": 14.1, "partly_crystallised": false, "density_g_cm3": 4.965, "optical_permittivity_zz": 3.828, "gap_ev": {"r2scan": 1.916, "hse06": 2.822, "dielectric_dependent_pbe0": 3.642, "dielectric_dependent_pbe0_with_vibrations": 3.449}, "cations": {"Al": {"anions_around": 4.4, "median_bond_angstrom": 1.797}, "In": {"anions_around": 4.92, "median_bond_angstrom": 2.163}}, "largest_force_left_ev_angstrom": 0.051, "structure_from_learned_potential": {"lattice_angstrom": [[11.601, 0.0, 0.0], [0.0, 11.601, 0.0], [0.0, 0.0, 11.601]], "sites_fractional": [["O", 0.9853, 0.5879, 0.9558], ["O", 0.5251, 0.8232, 0.3343], ["O", 0.0955, 0.3916, 0.5137], ["O", 0.0145, 0.9641, 0.2882], ["Al", 0.709, 0.6077, 0.2268], ["O", 0.4735, 0.4744, 0.1861], ["Al", 0.2427, 0.4269, 0.4625], ["O", 0.3586, 0.2429, 0.9356], ["Al", 0.219, 0.4232, 0.7305], ["N", 0.5873, 0.1125, 0.3442], ["O", 0.0008, 0.6958, 0.4123], ["O", 0.1151, 0.7562, 0.2296], ["In", 0.5365, 0.7076, 0.6939], ["O", 0.642, 0.9231, 0.1431], ["Al", 0.4594, 0.859, 0.8929], ["O", 0.8241, 0.4496, 0.7549], ["Al", 0.5209, 0.1864, 0.2214], ["Al", 0.2442, 0.747, 0.7957], ["Al", 0.0875, 0.9096, 0.6532], ["Al", 0.2493, 0.9975, 0.4841], ["In", 0.958, 0.3996, 0.6543], ["In", 0.6511, 0.4503, 0.816], ["In", 0.7505, 0.5734, 0.5513], ["In", 0.298, 0.1021, 0.0496], ["O", 0.1825, 0.9678, 0.0984], ["Al", 0.5701, 0.7188, 0.4316], ["In", 0.8105, 0.2184, 0.1536], ["O", 0.2702, 0.2687, 0.4832], ["Al", 0.2428, 0.2225, 0.3252], ["O", 0.3424, 0.7062, 0.1975], ["O", 0.2764, 0.4607, 0.8673], ["Al", 0.759, 0.2163, 0.9137], ["O", 0.6532, 0.2708, 0.8251], ["O", 0.4558, 0.3398, 0.7549], ["In", 0.055, 0.6476, 0.5846], ["O", 0.9839, 0.2282, 0.6229], ["In", 0.8701, 0.4891, 0.0551], ["Al", 0.3326, 0.6097, 0.5737], ["N", 0.878, 0.6803, 0.6361], ["O", 0.3975, 0.8608, 0.0322], ["O", 0.7693, 0.9027, 0.7462], ["O", 0.8791, 0.1445, 0.8504], ["In", 0.2251, 0.7907, 0.0798], ["In", 0.4395, 0.1492, 0.4593], ["N", 0.5596, 0.249, 0.5625], ["O", 0.7158, 0.4769, 0.1546], ["O", 0.2025, 0.8639, 0.421], ["O", 0.9463, 0.9282, 0.059], ["O", 0.6621, 0.612, 0.3718], ["O", 0.6558, 0.764, 0.5491], ["O", 0.2365, 0.2159, 0.1685], ["Al", 0.3742, 0.9652, 0.686], ["In", 0.2944, 0.7284, 0.361], ["O", 0.8367, 0.2258, 0.3367], ["O", 0.3256, 0.8746, 0.821], ["O", 0.1998, 0.6795, 0.929], ["N", 0.9773, 0.4465, 0.2116], ["O", 0.401, 0.9913, 0.5349], ["N", 0.818, 0.045, 0.5107], ["In", 0.9713, 0.089, 0.4115], ["In", 0.8235, 0.8513, 0.562], ["Al", 0.4066, 0.3802, 0.8965], ["In", 0.0338, 0.2066, 0.9328], ["N", 0.0848, 0.5122, 0.7384], ["In", 0.0974, 0.322, 0.1534], ["O", 0.2125, 0.607, 0.4789], ["Al", 0.1242, 0.5263, 0.906], ["O", 0.4745, 0.0925, 0.1082], ["O", 0.2935, 0.082, 0.3618], ["N", 0.9904, 0.1651, 0.1093], ["O", 0.5489, 0.7313, 0.8824], ["O", 0.8486, 0.6606, 0.1847], ["O", 0.1846, 0.1142, 0.8946], ["O", 0.3989, 0.4706, 0.4302], ["In", 0.0124, 0.615, 0.2551], ["O", 0.0783, 0.2284, 0.3401], ["Al", 0.1371, 0.234, 0.5675], ["Al", 0.0426, 0.0144, 0.1434], ["Al", 0.6326, 0.9634, 0.7661], ["In", 0.4958, 0.7933, 0.1615], ["O", 0.7804, 0.8038, 0.9691], ["O", 0.4162, 0.2653, 0.2981], ["O", 0.6543, 0.0951, 0.7072], ["Al", 0.5841, 0.4155, 0.1078], ["In", 0.6528, 0.9537, 0.3307], ["O", 0.7229, 0.1109, 0.0187], ["Al", 0.5985, 0.0296, 0.0431], ["O", 0.0844, 0.3813, 0.9731], ["O", 0.511, 0.8853, 0.7171], ["Al", 0.5465, 0.2065, 0.7234], ["O", 0.4083, 0.1088, 0.7436], ["O", 0.5683, 0.9696, 0.908], ["O", 0.9915, 0.9726, 0.7508], ["Al", 0.6702, 0.7007, 0.9692], ["In", 0.8674, 0.0954, 0.6778], ["O", 0.1214, 0.768, 0.707], ["Al", 0.3893, 0.4156, 0.2884], ["O", 0.004, 0.8843, 0.5235], ["N", 0.5993, 0.5398, 0.6573], ["In", 0.8851, 0.929, 0.889], ["O", 0.1209, 0.0882, 0.519], ["O", 0.8217, 0.3238, 0.0002], ["In", 0.8885, 0.6135, 0.8065], ["O", 0.2281, 0.9578, 0.6407], ["In", 0.8176, 0.8384, 0.1486], ["O", 0.2044, 0.2701, 0.7114], ["O", 0.4325, 0.6906, 0.4927], ["O", 0.7928, 0.8524, 0.3288], ["Al", 0.291, 0.1846, 0.8094], ["O", 0.3483, 0.6753, 0.7077], ["In", 0.4895, 0.412, 0.5802], ["Al", 0.0563, 0.8389, 0.3745], ["O", 0.2342, 0.4028, 0.304], ["O", 0.5335, 0.4351, 0.9621], ["O", 0.8505, 0.4312, 0.5035], ["In", 0.9583, 0.3644, 0.377], ["O", 0.6231, 0.2738, 0.1534], ["O", 0.6301, 0.6864, 0.1177], ["O", 0.3059, 0.4647, 0.6148], ["O", 0.7415, 0.5769, 0.9209], ["In", 0.704, 0.1885, 0.4655]]}, "structure_after_r2scan": {"lattice_angstrom": [[11.394, -0.063, 0.009], [-0.063, 11.967, 0.137], [0.009, 0.137, 11.444]], "sites_fractional": [["O", 0.989, 0.584, 0.9586], ["O", 0.512, 0.8134, 0.3376], ["O", 0.1037, 0.3911, 0.5125], ["O", 0.0068, 0.9702, 0.288], ["Al", 0.707, 0.6016, 0.2293], ["O", 0.475, 0.4743, 0.1784], ["Al", 0.2523, 0.4176, 0.4618], ["O", 0.3596, 0.2418, 0.9376], ["Al", 0.2168, 0.4221, 0.7289], ["N", 0.5878, 0.1094, 0.3435], ["O", 0.0024, 0.7025, 0.4073], ["O", 0.0857, 0.7719, 0.211], ["In", 0.5371, 0.7083, 0.6968], ["O", 0.642, 0.9174, 0.1458], ["Al", 0.4589, 0.8567, 0.8928], ["O", 0.8254, 0.4568, 0.7458], ["Al", 0.521, 0.1839, 0.2191], ["Al", 0.2401, 0.7474, 0.8014], ["Al", 0.0848, 0.9041, 0.6553], ["Al", 0.2501, 0.9977, 0.4798], ["In", 0.9626, 0.3969, 0.653], ["In", 0.6561, 0.4501, 0.8166], ["In", 0.754, 0.5705, 0.5598], ["In", 0.2961, 0.1037, 0.0496], ["O", 0.1789, 0.9724, 0.0964], ["Al", 0.5757, 0.715, 0.4352], ["In", 0.8089, 0.2166, 0.1524], ["O", 0.2778, 0.2664, 0.4854], ["Al", 0.2466, 0.2241, 0.3225], ["O", 0.3283, 0.7079, 0.2062], ["O", 0.2787, 0.4582, 0.8658], ["Al", 0.7574, 0.2197, 0.9093], ["O", 0.6508, 0.2748, 0.8186], ["O", 0.4432, 0.3277, 0.7494], ["In", 0.0525, 0.6546, 0.582], ["O", 0.9769, 0.2319, 0.6048], ["In", 0.8734, 0.4826, 0.0557], ["Al", 0.3286, 0.6102, 0.5854], ["N", 0.8751, 0.6858, 0.6364], ["O", 0.3947, 0.8569, 0.034], ["O", 0.7701, 0.906, 0.7468], ["O", 0.8833, 0.1696, 0.8385], ["In", 0.2178, 0.7967, 0.0823], ["In", 0.4407, 0.1537, 0.462], ["N", 0.565, 0.2522, 0.5601], ["O", 0.7175, 0.4761, 0.1575], ["O", 0.206, 0.8746, 0.4009], ["O", 0.9346, 0.9385, 0.0599], ["O", 0.6615, 0.6096, 0.3764], ["O", 0.6529, 0.7685, 0.5534], ["O", 0.2369, 0.2186, 0.165], ["Al", 0.3723, 0.9637, 0.6863], ["In", 0.3133, 0.7441, 0.3766], ["O", 0.8368, 0.2316, 0.3373], ["O", 0.3206, 0.8737, 0.8232], ["O", 0.2018, 0.6763, 0.9353], ["N", 0.9847, 0.4508, 0.2121], ["O", 0.4045, 0.9964, 0.5339], ["N", 0.8202, 0.0429, 0.5123], ["In", 0.9755, 0.0907, 0.4144], ["In", 0.8225, 0.8517, 0.5496], ["Al", 0.4068, 0.3752, 0.8941], ["In", 0.0367, 0.209, 0.9306], ["N", 0.0848, 0.5129, 0.7377], ["In", 0.0982, 0.324, 0.1522], ["O", 0.2134, 0.6274, 0.4869], ["Al", 0.1285, 0.525, 0.9075], ["O", 0.4757, 0.0894, 0.1089], ["O", 0.2943, 0.0874, 0.3596], ["N", 0.99, 0.1689, 0.1099], ["O", 0.5498, 0.7324, 0.8849], ["O", 0.8452, 0.662, 0.1939], ["O", 0.185, 0.1174, 0.8907], ["O", 0.4047, 0.4642, 0.4252], ["In", 0.0141, 0.6174, 0.2537], ["O", 0.0819, 0.2296, 0.3491], ["Al", 0.1363, 0.2341, 0.5621], ["Al", 0.0373, 0.0193, 0.1409], ["Al", 0.6323, 0.9644, 0.766], ["In", 0.4909, 0.7805, 0.1598], ["O", 0.7876, 0.7913, 0.9757], ["O", 0.4192, 0.2658, 0.2945], ["O", 0.6536, 0.0962, 0.7115], ["Al", 0.5875, 0.4122, 0.1057], ["In", 0.6377, 0.9501, 0.3326], ["O", 0.7202, 0.1138, 0.0156], ["Al", 0.5998, 0.0249, 0.0444], ["O", 0.0832, 0.3816, 0.9716], ["O", 0.5092, 0.885, 0.7192], ["Al", 0.5466, 0.2057, 0.7209], ["O", 0.4041, 0.1057, 0.7413], ["O", 0.569, 0.9647, 0.9103], ["O", 0.9959, 0.9744, 0.7551], ["Al", 0.6728, 0.6941, 0.9705], ["In", 0.8698, 0.0932, 0.6796], ["O", 0.1095, 0.7671, 0.7192], ["Al", 0.3936, 0.4123, 0.2834], ["O", 0.0077, 0.8827, 0.5208], ["N", 0.5947, 0.5407, 0.6616], ["In", 0.889, 0.9099, 0.8878], ["O", 0.127, 0.0883, 0.5278], ["O", 0.8131, 0.3266, 0.999], ["In", 0.8967, 0.6116, 0.8051], ["O", 0.2306, 0.9356, 0.6296], ["In", 0.8202, 0.8339, 0.1591], ["O", 0.1974, 0.2739, 0.7114], ["O", 0.4398, 0.6807, 0.5045], ["O", 0.7796, 0.8494, 0.3442], ["Al", 0.2943, 0.1904, 0.8055], ["O", 0.3453, 0.6757, 0.7169], ["In", 0.4949, 0.4115, 0.5791], ["Al", 0.0565, 0.8419, 0.3635], ["O", 0.2372, 0.3969, 0.302], ["O", 0.5349, 0.4295, 0.9585], ["O", 0.8636, 0.4474, 0.4999], ["In", 0.9605, 0.3641, 0.3774], ["O", 0.6233, 0.2746, 0.1537], ["O", 0.6266, 0.6797, 0.1198], ["O", 0.3072, 0.4663, 0.6122], ["O", 0.7428, 0.5749, 0.9206], ["In", 0.7072, 0.1814, 0.4655]]}, "notes_on_the_results": {"known_limit": "Against 12 measured cases on GaN and SiC, ten of this method's conduction edges were within about 0.8 eV, as often high as low. MgO's was about 3 eV too low, and that of an oxide of Al and Ti 1.5 eV too high. So a change in the barrier for electrons between insulators was no better than predicting none. "}, "run_times": ["r²SCAN and HSE06 on the channel's crystal in our DFT code (4 atoms): 11 s on 16 vCPUs (Intel Xeon).", "melt, quench and vibrations of the glass with PET-MAD, 6 runs (121 atoms): 1,070 to 2,894 s each on 4 vCPUs (AMD EPYC, Intel Xeon).", "r²SCAN relaxation of the glass in our DFT code, 6 runs (121 atoms): 257 to 461 s each on 16 vCPUs (Intel Xeon).", "levels of the glass in our DFT code, once with HSE06 and twice with dielectric-dependent PBE0, 6 runs (121 atoms): 355 to 848 s each on 16 vCPUs (Intel Xeon).", "melt and quench of the insulator on the channel with PET-MAD, 10 runs (303 atoms): 591 to 1,480 s each on 16 vCPUs (AMD EPYC, Intel Xeon).", "r²SCAN relaxation of the stack in our DFT code, 10 runs (393 atoms): 342 to 1,116 s each on 16 vCPUs (Intel Xeon)."]}